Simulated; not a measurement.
{"step": "Co(Cp)* → Co* + (Cp)*", "abbreviations": {"Cp": "cyclopentadienyl, C5H5"}, "face": "CoAl(110)", "about": "Part of a network of reactions for the thermal atomic layer deposition of CoAl on itself. The slab was cut from the crystal at rev-vdW-DF2's lattice (a = 2.839 Å), and is 6.2 Å thick, with its lowest 50% of atoms held and Al and Co outermost. It's the face that NiAl and RhAl have lowest in rev-vdW-DF2, and its surface energy is 5% above that of CoAl's own lowest, (210), at the middle of the film's range of chemical potentials. In rev-vdW-DF2's tests of this slab with Cl, CO and an adatom, a finer k-mesh than the energies' moved an energy of adsorption by up to 0.02 eV (0.8%), a wider cell (where the site was the same) by 0.006 eV (0.3%), and more held layers by 0.04 eV (1.9%), where the percentages are of those energies' mean size. The clean slab has no moment in rev-vdW-DF2, but r²SCAN+rVV10 has a magnetic state that is 41 meV an atom lower, which isn't used.", "method": "Plane-wave PAW DFT in our DFT code. rev-vdW-DF2 made the structures and vibrations, from starts that learned potentials proposed, and r²SCAN+rVV10, optB88-vdW and RPBE are single points on those structures. optB88-vdW is close kin to rev-vdW-DF2, so their agreement shows little, and RPBE has no dispersion, so it binds large fragments too weakly. A star marks what is adsorbed. Each fragment is alone in its cell on a clean face, where a film that grows is crowded and rough. Energies are electronic, with no zero-point energy unless they say so. The slab is Al32Co32, with its lowest 32 atoms held, in a cell of 0.91 nm² by 22.5 Å, with a dipole correction. Its k-mesh is 2×2 shifted for structures and 3×3 shifted for energies, which are extrapolated from a Gaussian smearing of 0.2 eV. Each energy had a search for lower electronic states. rev-vdW-DF2's also tested for a magnet, and the other methods have spin only where it found one. Wavenumbers are with the slab held still, so by the reduced mass the stretch of a bond to one of its atoms is too low, by up to about half where that atom is much the lighter. Reactants and products are each at their lowest found, and apart, from runs that aren't among those timed here. Atoms count as bonded within 1.22 times the sum of their covalent radii plus 0.1 Å, and hollows of different stacking aren't told apart.", "search": "The learned potential PET-MAD began 64 scans, and refined the lowest, which it also tried at 24 other places. Another learned potential climbed from 32 copies of the lowest tops. DFT tried 1 of the lowest paths, and a lower one may exist. Moves between sites and conformers are taken to be faster than the step. One calculator jumped between all these structures, which is the likely cause of any warning on its trajectory's energy.", "known_errors": ["Against 15 barriers of small molecules on Ru, Rh, Ir and NiAl, derived from measurements (three are those of functionals that match molecular beams, one of them RPBE), the mean absolute error was 0.41 eV (46% of the mean size) in rev-vdW-DF2, 0.50 (55%) in r²SCAN+rVV10, 0.35 (39%) in optB88-vdW and 0.16 (18%) in RPBE. On average rev-vdW-DF2 put the 7 from the gas 0.56 eV (77%) too low, the 5 splittings on the surface 0.29 eV (31%) too low and the 3 recombinations 0.28 eV (22%) too high. In rev-vdW-DF2, 29 differences between them of over 0.2 eV (0.87 on average) were 58% off, and 86% had the right sign. So rev-vdW-DF2 missed our pass mark (0.2 eV and 25%, with differences under 50% off and 85% right in sign). RPBE met it. Trends between faces are barely tested. No measured case had a halogen, a precursor or a large ligand, or was on Mo or a silicide.", "In all 26 whole reactions that were checked against tabulated enthalpies (of metal halides, carbonyls and RuO₄), all four methods put the way from the gaseous precursor to the film too far uphill, by a mean 1.6 to 1.9 eV a molecule (47% to 57% of the mean size). Their spread doesn't show this error, and how it's shared among the steps is unknown.", "A random 162 steps were searched again on PET-MAD alone, about three times as hard and from another seed. In rev-vdW-DF2 its top was over 0.1 eV lower (about 14% of a typical barrier) in 24, and that much higher in 11. Only 10 of the lower ones were converged saddles that lead to the products, and those were at most 0.5 eV lower.", "As a test of the program alone, VASP made r²SCAN+rVV10 single points on the same structures for 1099 steps of smaller fragments without spin. Its barriers differed from our DFT code's by a mean 0.004 eV (0.6% of their mean size), and by at most 0.03."], "outcome": "The top is a saddle that was converged on DFT's forces, with a negative curvature along its mode. DFT relaxations from its two sides gave the structures before and after it. Those could stop at 0.05 eV/Å, so either may be a shelf and no true minimum. It's the highest point of a path of several stages, not all of which DFT followed. The reactants are still whole on both sides of this saddle, so it only changes how they're bound. A further search went on from there towards the products, and its top lies 0.14 eV lower in rev-vdW-DF2.", "top_above_the_reactants_eV": {"rev-vdW-DF2": 1.34, "optB88-vdW": 1.39, "RPBE": 1.63}, "reaction_energy_eV": {"rev-vdW-DF2": 0.71, "optB88-vdW": 0.83, "RPBE": 1.12, "signs": "agree"}, "rates": {"about": "By transition-state theory, at kT/h over the highest in free energy of the top and the two sides, with no tunnelling, diffusion or count of equivalent paths. Where two fragments meet, a constant is per site, and is to be multiplied by both coverages. The adsorbate's atoms vibrate harmonically on a rigid slab, with imaginary modes and those under 50 cm⁻¹ raised to that, which understates the entropy of what is loosely bound.", "°C": [200, 300, 400], "forward": {"rev-vdW-DF2_zero_point_change_to_the_top_eV": -0.1, "rev-vdW-DF2_prefactor_over_the_top_at_300_°C_per_s": "1.4e+12", "log10_rate_constant_per_s": {"rev-vdW-DF2": [-1.1, 1.3, 2.9], "r²SCAN+rVV10": [-2.6, 0.0, 1.8], "optB88-vdW": [-1.6, 0.9, 2.6], "RPBE": [-4.1, -1.2, 0.8], "range": [3.0, 2.5, 2.1], "range_without_RPBE": [1.5, 1.3, 1.1]}}, "backward": {"rev-vdW-DF2_zero_point_change_to_the_top_eV": -0.03, "rev-vdW-DF2_prefactor_over_the_top_at_300_°C_per_s": "1.3e+13", "log10_rate_constant_per_s": {"rev-vdW-DF2": [6.8, 7.9, 8.7], "r²SCAN+rVV10": [6.7, 7.9, 8.7], "optB88-vdW": [7.6, 8.6, 9.3], "RPBE": [8.1, 9.0, 9.6], "range": [1.4, 1.1, 0.9], "range_without_RPBE": [0.9, 0.7, 0.6]}}}, "in_rev-vdW-DF2": {"apart": {"Co(Cp)*": "Co to 2 Al and 2 Co", "Co*": "Co to 2 Al and 2 Co", "(Cp)*": "C to 1 Al; C to 1 Co (×2); C to 1 Al and 1 Co (×2)"}, "along_the_path": {"before": {"eV_against_the_top_on_the_structures_mesh": -0.29, "parting_Co1–C6_Å": 1.98, "bonded": "Co to 2 Al and 1 Co; C to 1 Al and 1 Co; H to 1 Co; C to 1 Co"}, "top": {"eV_against_the_top_on_the_structures_mesh": 0.0, "parting_Co1–C6_Å": 2.05, "bonded": "Co to 2 Al and 2 Co; C to 1 Al and 1 Co; C to 1 Al; C to 1 Co"}, "after": {"eV_against_the_top_on_the_structures_mesh": -0.63, "parting_Co1–C6_Å": 2.12, "bonded": "Co to 2 Al and 2 Co; C to 1 Co (×2); C to 1 Al and 2 Co"}}, "at_the_top": {"bonds_to_the_slab_Å": {"Co1–Co(s)": [2.16, 2.68], "Co1–Al(s)": [2.31, 2.94], "C2–Co(s)": [2.23], "C2–Al(s)": [2.31], "C4–Al(s)": [2.52], "C10–Co(s)": [2.09]}, "own_bonds_Å": {"Co1–C4": 2.21, "C2–C4": 1.5, "Co1–C6": 2.05, "C4–C6": 1.44, "C6–C8": 1.41, "C2–C10": 1.47, "C8–C10": 1.45}, "bader_charges_e": {"Co1": -0.15, "C2": -0.38, "C4": -0.22, "C6": -0.16, "C8": -0.05, "C10": -0.13}, "work_function_eV": {"clean": 5.0, "with_it": 4.08}, "d_band_centre_of_the_bonded_atoms_when_clean_eV": -0.72, "moment_of_the_cell_μB": 2.5, "largest_move_of_a_slab_atom_Å": 0.19, "wavenumbers_cm-1": "36i 48 95 135 158 183 195 231 358 547 555 688 702 730 761 782 834 845 920 943 1019 1034 1049 1179 1228 1287 1343 1386 2801 3027 3038 3096 3121", "structure_Å": "Co1 0.00 0.00 1.58; C2 3.16 0.06 1.80; H3 4.12 0.60 1.97; C4 1.93 0.65 2.44; H5 1.88 1.70 2.72; C6 1.26 -0.42 3.14; H7 0.48 -0.30 3.90; C8 1.89 -1.63 2.83; H9 1.60 -2.61 3.20; C10 3.09 -1.38 2.06; H11 3.98 -1.98 2.29; Al(s) 2.20 1.08 -0.04; Al(s) 0.71 -1.35 -0.16; Co(s) -0.20 1.13 -0.25; Co(s) -1.72 -1.18 -0.11; Co(s) 3.17 -1.22 -0.02"}}, "doubts": ["Some of these results are doubtful; see the notes after them."], "notes_on_the_results": {"doubts": ["Co(Cp)* has a moment, but r²SCAN+rVV10 would make the whole slab a magnet. So that method ran without spin, and its energy includes rev-vdW-DF2's change with spin, of -0.06 eV.", "Co(Cp)* has a moment in RPBE that differs from rev-vdW-DF2's by over 2 μB, so that energy may include the slab's own magnetism.", "Co* has a moment, but r²SCAN+rVV10 would make the whole slab a magnet. So that method ran without spin, and its energy includes rev-vdW-DF2's change with spin, of -0.68 eV.", "Co* has a moment in RPBE that differs from rev-vdW-DF2's by over 2 μB, so that energy may include the slab's own magnetism.", "Co* had the program's warning on its electronic state: unconfirmed state.", "The top has a moment, but r²SCAN+rVV10 would make the whole slab a magnet. So that method ran without spin, and its energy includes rev-vdW-DF2's change with spin, of -0.25 eV."]}, "run_times": ["a search for a fragment's poses with the learned potential PET-MAD (75 atoms): 460 s on 16 vCPUs (AMD EPYC).", "a search for a step's saddles with the learned potential PET-MAD, 2 runs (75 atoms): 1,082 to 4,942 s each on 16 vCPUs (AMD EPYC).", "rev-vdW-DF2 search for a saddle and its ends in our DFT code, with the learned potential PET-MAD choosing the steps, 2 runs (75 atoms): 1,455 to 1,694 s each on 16 vCPUs (AMD EPYC).", "rev-vdW-DF2 relaxation of a slab in our DFT code (64 atoms): 17 s on 16 vCPUs (AMD EPYC).", "rev-vdW-DF2 single point on a slab in our DFT code, with a search for lower electronic states, 4 runs (64 to 75 atoms): 11 to 445 s each on 16 vCPUs (AMD EPYC).", "r²SCAN+rVV10 single point on a slab in our DFT code, with a search for lower electronic states, 2 runs (64 to 75 atoms): 62 to 81 s each on 16 vCPUs (AMD EPYC).", "optB88-vdW single point on a slab in our DFT code, with a search for lower electronic states, 2 runs (64 to 75 atoms): 23 to 352 s each on 16 vCPUs (AMD EPYC).", "RPBE single point on a slab in our DFT code, with a search for lower electronic states, 2 runs (64 to 75 atoms): 15 to 230 s each on 16 vCPUs (AMD EPYC).", "searches for saddles and their ends with a learned potential, and not DFT (75 atoms): 27 s on one shared H100.", "rev-vdW-DF2 force constants of an adsorbate by finite differences in our DFT code, 2 runs (75 atoms): 459 to 546 s each on 16 vCPUs (AMD EPYC)."]}